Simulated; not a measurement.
{"formula": "KAlSi3O8", "space_group": "P-1", "property": "relaxed structure and formation energy", "method": {"name": "r²SCAN", "program": "dft", "known_error": "On oxides and halides in our tests, it missed measured formation enthalpies by 0.07 eV per atom and volumes by 1% on average. Its competing phases and elements may have used any of our builds. Put on one zero, their energies agreed within 0.13 meV per atom in nine of ten, but about one magnetic run in fifty ended in another state."}, "notes": ["A learned potential took the relaxation's first steps, and DFT finished it. No distortion of lower symmetry was looked for, except any that an order of spins or orbitals brings, so the crystal may be unstable against one.", "The hull is built from a list of measured and predicted phases of these elements, in the same method. Most of those were relaxed by a learned potential and then loosely by DFT, which in a few left the potential's cell as it was.", "A label such as Si1 counts that element's sites, in the structure's order.", "A crystal with this formula and space group has been made, but this one began from another, predicted structure, and needn't have the same arrangement of atoms.", "The formation energy is relative to bcc K, fcc Al, diamond Si and O₂ molecules.", "The gap in r²SCAN is typically 20 to 30% too narrow, by our tests."], "values": {"formation_energy_eV_per_atom": -3.044, "energy_above_hull_meV_per_atom": 0, "cohesive_energy_eV_per_atom": 6.21, "band_gap_eV": 5.73, "gap_is_direct": false, "least_direct_gap_eV": 5.78, "density_g_per_cm3": 2.54, "volume_Å3_per_atom": 14.01, "magnetic_order": "none", "dimensions_of_bonding": 3, "is_polar": false, "nearest_neighbours_Å": {"Si–O": 1.59, "Al–O": 1.74, "K–O": 2.71}, "neighbours": {"K": "10 O at 2.71 to 3.33 Å [1 more O at 3.93 Å]", "Al": "4 O (3 at 1.74 and 1 at 1.75 Å) [AlO₄ tetrahedron, angles 105 to 113°]", "Si1, Si2 and Si3": "4 O at 1.59 to 1.64 Å [SiO₄ tetrahedron, angles 103 to 113°]", "O1": "2 Si at 1.62 and 1.64 Å (144° apart) and 2 K at 2.87 and 3.05 Å", "O2, O4 and O7": "1 Si at 1.59 to 1.61 Å, 1 Al at 1.74 Å (Si–O–Al 129 to 151°) and 1 K at 2.91 to 3.14 Å", "O3, O5 and O8": "2 Si at 1.62 to 1.63 Å (134 to 156° apart) and 1 K at 3.01 to 3.22 Å", "O6": "1 Si at 1.59 Å, 1 Al at 1.75 Å (Si–O–Al 138°) and 2 K at 2.71 and 3.33 Å"}, "shortest_distances_of_other_pairs_Å": {"Si–Si": 3.0, "Al–Si": 3.02, "K–Si": 3.62, "K–Al": 3.63}, "lowest_mixture_of_other_formulas": [{"formula": "KAlSi2O6", "space_group": "I4_1/a", "share_of_atoms": 0.769, "formation_energy_eV_per_atom": -3.032, "structure_is_from": "the Materials Project"}, {"formula": "SiO2", "space_group": "P3_221", "share_of_atoms": 0.231, "formation_energy_eV_per_atom": -3.021, "structure_is_from": "the Materials Project"}], "energy_above_that_mixture_meV_per_atom": -15}, "measured": ["Measured: cohesive energy 5.8108 eV per atom (microcline, 298 K, thermochemical).", "Measured: cohesive energy 5.8108 eV per atom (microcline, atomization enthalpy at 298 K, thermochemical enthalpies).", "Measured: density 2.56 g/cm³ (microcline, single crystal, 298 K).", "Measured: density 2.57 g/cm³ (triclinic (amazonstone)).", "Measured: formation enthalpy -3968.1 kJ/mol (microcline, 298 K).", "Measured: formation enthalpy -946.3 kcal/mol (microcline, 298 K)."], "structure": {"cell": {"a": 7.15, "b": 7.839, "c": 7.89, "alpha": 113.66, "beta": 103.85, "gamma": 103.84}, "sites": [["K", "2i", 0.1331, 0.2834, 0.2888], ["Al", "2i", 0.3446, 0.8277, 0.5911], ["Si", "2i", 0.221, 0.819, 0.1932], ["Si", "2i", 0.2251, 0.1998, 0.8331], ["Si", "2i", 0.3422, 0.59, 0.8271], ["O", "2i", 0.0098, 0.1696, 0.8729], ["O", "2i", 0.2202, 0.9846, 0.694], ["O", "2i", 0.2317, 0.6825, 0.9787], ["O", "2i", 0.2448, 0.7152, 0.3311], ["O", "2i", 0.2591, 0.3469, 0.736], ["O", "2i", 0.282, 0.6276, 0.6406], ["O", "2i", 0.3865, 0.0456, 0.3013], ["O", "2i", 0.4063, 0.3132, 0.0561]], "relaxed_in": "r²SCAN", "before_relaxation": {"source": "a calculated one from the Alexandria database", "space_group": "P-1", "cell": {"a": 7.226, "b": 7.933, "c": 7.975, "alpha": 113.28, "beta": 103.99, "gamma": 103.7}, "sites": [["K", "2i", 0.136, 0.2868, 0.2933], ["Al", "2i", 0.3462, 0.8326, 0.5956], ["Si", "2i", 0.2217, 0.8207, 0.1949], ["Si", "2i", 0.2255, 0.2022, 0.8333], ["Si", "2i", 0.3428, 0.5936, 0.8308], ["O", "2i", 0.0102, 0.1708, 0.8727], ["O", "2i", 0.2216, 0.9895, 0.6941], ["O", "2i", 0.2323, 0.6838, 0.982], ["O", "2i", 0.25, 0.7215, 0.3368], ["O", "2i", 0.259, 0.3516, 0.7384], ["O", "2i", 0.2819, 0.6332, 0.6454], ["O", "2i", 0.385, 0.0459, 0.2984], ["O", "2i", 0.4061, 0.3124, 0.0553]]}}, "notes_on_the_results": {"notes": ["Through its 4 O, Al shares corners with 4 Si. Through its 4 O, Si1 shares corners with 2 Al and 2 Si (Si–O–Si 144 to 156°). Through their 4 O, Si2 and Si3 each share corners with 1 Al and 3 Si (Si–O–Si 134 to 156°). That count leaves out K.", "Another structure of this formula, one from the Materials Project in space group C2, lies 5 meV per atom above the crystal, which counts as a tie, and has nearly the same volume.", "No moments survive from a start with parallel spins.", "The band gap is indirect, from the zone-boundary point k = (0.5, 0, −0.5) to Γ. The least direct gap lies at Γ. Here k is in the reciprocal axes of the conventional cell."]}, "run_times": {"relaxation_and_ground_state": ["The learned potential PET-MAD, first guess at the structure, which DFT may not use (26 atoms): 15 s on 4 vCPUs (Intel Xeon).", "r²SCAN single point, 2 runs (26 atoms): 17 s (36 k-points, spin-polarised) and 29 s (120 k-points) on 16 vCPUs (Intel Xeon).", "r²SCAN relaxation (26 atoms, 36 k-points, 5 steps): 13 s on 16 vCPUs (Intel Xeon).", "r²SCAN single point with band energies, 2 runs (26 atoms, 36 k-points): 10 s (bands at 29 k-points) and 22 s (bands at 124 k-points) on 16 vCPUs (Intel Xeon).", "Together these used 25 vCPU-minutes."]}}